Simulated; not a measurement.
{"layers_of": "NO", "formula": "NO", "series": "Only the coverage changes.", "face": "TaSi₂(10-12)", "about": "Part of a network of reactions for the thermal atomic layer deposition of TaSi2 on itself. The slab was cut from the crystal at rev-vdW-DF2's lattice (a = 4.800, c = 6.586 Å), and is 7.6 Å thick, with its lowest 52% of atoms held and Si outermost. In rev-vdW-DF2 it had the lowest surface energy of 24 endings of 6 low-index faces that aren't polar, each in its smallest cell, at chemical potentials midway between those of the film's equilibria with its two neighbouring solids. In rev-vdW-DF2's tests of this slab with Cl, CO and an adatom, a finer k-mesh than the energies' moved an energy of adsorption by up to 0.009 eV (0.6%), a wider cell (where the site was the same) by 0.01 eV (0.7%), and more held layers by 0.06 eV (3.8%), where the percentages are of those energies' mean size.", "method": "Plane-wave PAW DFT in our DFT code. rev-vdW-DF2 made the structures and vibrations, from starts that learned potentials proposed, and r²SCAN+rVV10, optB88-vdW and RPBE are single points on those structures. optB88-vdW is close kin to rev-vdW-DF2, so their agreement shows little. RPBE has no dispersion, so it binds large fragments too weakly, to the slab and to each other. A star marks what is adsorbed. Energies are electronic, with no zero-point energy unless they say so. PET-MAD ran with D3 dispersion. The slab is Ta27Si60, with its lowest 45 atoms held, in a cell of 1.53 nm² by 25 Å, with a dipole correction. Its k-mesh is 2×2 shifted for structures and 3×3 shifted for energies, which are extrapolated from a Gaussian smearing of 0.2 eV. Each energy had a search for lower electronic states. rev-vdW-DF2's also tested for a magnet, and the other methods have spin only where it found one. Each layer is the lowest that was found with every copy whole and touching the slab, and with no atom of the slab over about 1.8 Å from its site. It has to repeat with the cell, so an order that doesn't fit is missed. Copies may not come within bonding distance, of about 1.25 single bonds, except by metal, Si or B atoms, or as bare P. Nothing here tests a layer against breaking up, or against a compound of the film.", "known_errors": ["Against 9 binding energies of H, O and small molecules on Ru, Rh and Ir, derived from measurements, the mean absolute error was 0.33 eV (29% of the mean size) in rev-vdW-DF2, 0.49 (43%) in r²SCAN+rVV10, 0.33 (29%) in optB88-vdW and 0.29 (25%) in RPBE. In rev-vdW-DF2, all of them were too strong. RPBE's error is mostly that of NH₃ and two alkanes, which it binds too weakly or not at all. In rev-vdW-DF2, 7 differences between them of over 0.2 eV (0.61 on average) were 25% off, and 100% had the right sign. So rev-vdW-DF2 missed our pass mark (0.2 eV and 25%, with differences under 50% off and 85% right in sign). Trends between faces are barely tested. No measured case had a halogen, a precursor or a large ligand, or was on Mo or a compound.", "Against the 7 densest layers seen in vacuum on Ru and Rh, the mean absolute error was 0.10 of a layer (17% of the mean size) in rev-vdW-DF2, 0.14 (23%) in r²SCAN+rVV10, 0.10 (17%) in optB88-vdW and 0.08 (14%) in RPBE. Ours end where one more molecule binds by under 30 kT, partly at assumed temperatures, and Cl's and Br's were 56% and 31% too dense in rev-vdW-DF2, though slow sticking may limit the measured ones. Against 2 measured falls of binding with coverage on Ru, the mean absolute error was 0.18 eV (41% of the mean size) in rev-vdW-DF2, 0.15 (34%) in r²SCAN+rVV10, 0.18 (40%) in optB88-vdW and 0.07 (16%) in RPBE. So rev-vdW-DF2 met our pass mark (20% in the layers, and 0.2 eV and 50% in the falls). No measured case was of a large ligand, or on Mo or a compound.", "For 42 random fragments and faces, a search twice as long from another seed differed by 0.010 eV a copy on average over 216 counts (4% of their mean change with coverage), and 0.24 at worst, where no atom of the slab had moved by over 0.8 Å. Where one had, it was 0.037 eV a copy on average over 69 counts (11% of their mean change with coverage), and 0.23 at worst.", "In 54 random cases with no spin in the narrower cells, VASP's r²SCAN+rVV10 gave the changes in a copy's mean energy with coverage within 0.011 eV of this program's on average (2.4% of their mean size), and 0.05 eV at worst."], "search": "At each count the learned potential PET-MAD began 80 to 112 relaxations, of ordered and random arrangements and of changes to the lowest. Another learned potential also ranked the lowest, with short anneals. DFT relaxed up to 7 of each count, and a lower one may exist.", "reaction": "NO(g) → NO*", "how_to_read": "A further copy's energy is the mean for those added since the row before. Structures have z from the clean slab's highest atom. Only the last listed copy vibrates, with everything else still, and it needn't be a typical one.", "clean_face_in_rev-vdW-DF2": {"sides_Å": [[14.3, 0.0], [-4.64, 10.68]], "repeats_of_its_smallest_cell": 3, "work_function_eV": 4.94, "highest_atoms_Å": "Si 5.92 6.02 -2.36; Si 2.70 2.46 -2.36; Si 9.14 9.58 -2.36; Si 8.87 4.92 -1.91; Si 5.65 1.36 -1.91; Si -2.21 8.48 -1.91; Si 10.40 1.93 -1.41; Si 2.54 9.04 -1.41; Si -0.68 5.49 -1.41; Ta 6.73 8.53 -1.60; Ta 3.51 4.97 -1.60; Ta 0.29 1.41 -1.60; Ta 6.55 3.79 -1.23; Ta 3.32 0.23 -1.23; Ta 9.77 7.35 -1.23; Ta 7.91 0.91 -0.78; Ta 0.05 8.03 -0.78; Ta 11.13 4.47 -0.78; Si 12.21 0.26 -0.68; Si 4.35 7.38 -0.68; Si 1.12 3.83 -0.68; Si 7.38 6.23 -0.38; Si 4.16 2.67 -0.38; Si -3.71 9.79 -0.38; Si 4.90 9.77 -0.04; Si 1.68 6.21 -0.05; Si 12.76 2.65 -0.04; Si 8.87 3.31 0.00; Si 1.00 10.43 0.00; Si -2.22 6.87 0.00"}, "layers": [{"copies": 1, "per_nm²": 0.7, "each_further_copy_eV": {"rev-vdW-DF2": -2.94, "r²SCAN+rVV10": -2.91, "optB88-vdW": -3.0, "RPBE": -2.05, "range": "0.95 eV, 35% of their mean size (0.09 eV without RPBE)", "signs": "agree"}, "in_rev-vdW-DF2": {"copies_by_their_bonds": {"N to 1 Si and 2 Ta; O to 1 Ta": 1}, "bonds_to_the_slab_Å": {"N–Si": "1.79", "N–Ta": "2.10 to 2.23", "O–Ta": "2.00"}, "mean_bader_charge_e": -1.74, "work_function_eV": 4.99, "largest_move_of_a_slab_atom_Å": 0.94, "the_last_copy's_wavenumbers_cm-1": "168 281 352 465 597 896", "structure_Å": "N 1.26 0.25 -0.07; O 2.40 0.45 0.75"}}, {"copies": 4, "per_nm²": 2.6, "mean_of_all_copies_eV": {"rev-vdW-DF2": -2.78, "r²SCAN+rVV10": -2.77, "optB88-vdW": -2.83, "RPBE": -1.88}, "in_rev-vdW-DF2": {"copies_by_their_bonds": {"N to 1 Si and 2 Ta; O to 1 Ta": 2, "N to 1 Si and 2 Ta; O to 1 Si and 1 Ta": 1, "N to 1 Si and 2 Ta; O to 1 Si": 1}, "bonds_to_the_slab_Å": {"N–Si": "1.74 to 2.27", "N–Ta": "2.05 to 2.21", "O–Si": "1.68 to 1.76", "O–Ta": "2.00 to 2.28"}, "to_the_nearest_other_copy_Å": "2.63 to 4.02", "mean_bader_charge_e": -1.83, "work_function_eV": 5.05, "largest_move_of_a_slab_atom_Å": 1.3, "the_last_copy_is_bonded": "N to 1 Si and 2 Ta; O to 1 Ta", "the_last_copy's_wavenumbers_cm-1": "192 321 399 429 604 896", "structure_Å": "N 1.31 0.37 -0.08; O 2.45 0.62 0.74; N 4.70 3.85 -0.06; O 5.82 4.53 0.72; N 7.93 7.46 -0.20; O 7.44 6.60 0.88; N 10.81 6.39 0.43; O 10.58 5.22 1.18"}}, {"copies": 6, "per_nm²": 3.9, "mean_of_all_copies_eV": {"rev-vdW-DF2": -2.67, "r²SCAN+rVV10": -2.66, "optB88-vdW": -2.71, "RPBE": -1.79}, "in_rev-vdW-DF2": {"copies_by_their_bonds": {"N to 1 Si and 2 Ta; O to 1 Si": 2, "N to 1 Si and 2 Ta; O to 1 Si and 1 Ta": 1, "N to 2 Si; O to 1 Si": 1, "N to 1 Si and 2 Ta; O to 1 Ta": 1, "N to 2 Ta; O to 1 Si": 1}, "bonds_to_the_slab_Å": {"N–Si": "1.75 to 2.25", "N–Ta": "2.02 to 2.20", "O–Si": "1.68 to 1.76", "O–Ta": "2.07 to 2.26"}, "to_the_nearest_other_copy_Å": "2.62 to 3.23", "mean_bader_charge_e": -1.87, "work_function_eV": 5.26, "largest_move_of_a_slab_atom_Å": 1.58, "the_last_copy_is_bonded": "N to 2 Ta; O to 1 Si", "the_last_copy's_wavenumbers_cm-1": "203 340 363 527 588 794", "structure_Å": "N -3.16 11.02 -0.18; O -3.61 10.12 0.88; N 7.99 7.32 -0.11; O 9.10 8.05 0.70; N 12.24 1.45 0.92; O 10.99 1.68 1.64; N -0.36 9.90 0.47; O -0.63 8.71 1.16; N 4.79 4.01 -0.11; O 4.31 3.28 1.05; N 7.69 2.64 0.26; O 8.54 2.82 1.42"}}, {"copies": 8, "per_nm²": 5.2, "mean_of_all_copies_eV": {"rev-vdW-DF2": -2.55, "r²SCAN+rVV10": -2.56, "optB88-vdW": -2.6, "RPBE": -1.74}, "in_rev-vdW-DF2": {"copies_by_their_bonds": {"N to 2 Si and 1 Ta; O to 1 Si": 2, "N to 1 Si and 2 Ta; O to 1 Si": 2, "N to 1 Ta": 1, "N to 2 Si; O to 1 Si": 1, "N to 1 Si and 2 Ta; O to 1 Ta": 1, "N to 1 Si and 1 Ta; O to 1 Si": 1}, "bonds_to_the_slab_Å": {"N–Si": "1.76 to 2.38", "N–Ta": "1.94 to 2.19", "O–Si": "1.68 to 1.74", "O–Ta": "2.00"}, "to_the_nearest_other_copy_Å": "2.78 to 3.23", "mean_bader_charge_e": -1.74, "work_function_eV": 5.55, "largest_move_of_a_slab_atom_Å": 1.52, "the_last_copy_is_bonded": "N to 2 Si and 1 Ta; O to 1 Si", "the_last_copy's_wavenumbers_cm-1": "202 324 385 528 621 842", "structure_Å": "N 0.45 8.01 1.28; O 0.61 8.05 2.45; N 12.37 1.71 1.01; O 11.12 1.98 1.73; N 3.56 6.34 -0.01; O 2.91 6.19 1.35; N 10.75 6.64 0.42; O 10.78 5.47 1.21; N 4.76 3.80 -0.20; O 4.25 3.14 0.94; N 6.83 9.78 0.04; O 6.02 9.81 1.25; N 7.81 2.88 0.10; O 8.61 3.08 1.27; N 2.33 10.78 0.87; O 3.08 9.84 1.67"}}, {"copies": 10, "per_nm²": 6.5, "mean_of_all_copies_eV": {"rev-vdW-DF2": -2.49, "r²SCAN+rVV10": -2.51, "optB88-vdW": -2.53, "RPBE": -1.68}, "in_rev-vdW-DF2": {"copies_by_their_bonds": {"N to 2 Si and 1 Ta; O to 1 Si": 3, "N to 2 Si; O to 1 Si": 2, "N to 1 Si and 2 Ta; O to 1 Si": 2, "N to 1 Si and 2 Ta; O to 1 Ta": 1, "N to 1 Si and 1 Ta; O to 1 Si": 1, "N to 1 Ta": 1}, "bonds_to_the_slab_Å": {"N–Si": "1.74 to 2.37", "N–Ta": "1.94 to 2.39", "O–Si": "1.67 to 1.73", "O–Ta": "2.00"}, "to_the_nearest_other_copy_Å": "2.76 to 3.15", "mean_bader_charge_e": -1.84, "work_function_eV": 5.98, "largest_move_of_a_slab_atom_Å": 1.48, "the_last_copy_is_bonded": "N to 1 Ta", "the_last_copy's_wavenumbers_cm-1": "81 87 440 452 470 1676", "structure_Å": "N 0.90 4.37 0.92; O -0.46 4.14 1.30; N 2.41 10.74 0.91; O 3.18 9.81 1.69; N -2.33 9.63 0.78; O -3.67 9.98 1.42; N 10.83 6.72 0.42; O 10.77 5.54 1.21; N 4.78 3.67 -0.22; O 4.42 3.34 1.23; N 6.88 9.78 0.02; O 6.07 9.80 1.23; N 7.78 2.86 0.11; O 8.56 3.11 1.27; N 12.28 1.69 1.03; O 11.01 1.94 1.74; N 3.72 6.30 -0.06; O 2.93 6.29 1.17; N 0.38 7.97 1.27; O 0.49 8.00 2.45"}}, {"copies": 12, "per_nm²": 7.9, "mean_of_all_copies_eV": {"rev-vdW-DF2": -2.42, "r²SCAN+rVV10": -2.44, "optB88-vdW": -2.47, "RPBE": -1.58}, "in_rev-vdW-DF2": {"copies_by_their_bonds": {"N to 2 Si; O to 1 Si": 3, "N to 2 Si and 1 Ta; O to 1 Si": 3, "N to 1 Si and 2 Ta; O to 1 Ta": 2, "N to 1 Si and 2 Ta; O to 1 Si": 2, "N to 1 Si and 2 Ta; O to 1 Si and 1 Ta": 1, "N to 1 Ta": 1}, "bonds_to_the_slab_Å": {"N–Si": "1.74 to 2.35", "N–Ta": "1.95 to 2.27", "O–Si": "1.67 to 1.78", "O–Ta": "2.02 to 2.22"}, "to_the_nearest_other_copy_Å": "2.69 to 3.05", "mean_bader_charge_e": -1.86, "work_function_eV": 6.02, "largest_move_of_a_slab_atom_Å": 1.45, "the_last_copy_is_bonded": "N to 1 Ta", "the_last_copy's_wavenumbers_cm-1": "85 102 435 441 459 1664", "structure_Å": "N 0.98 4.49 0.87; O -0.34 4.24 1.36; N 2.41 10.73 0.86; O 3.18 9.84 1.68; N -2.32 8.90 1.54; O -3.79 9.10 2.04; N 11.02 6.36 0.39; O 10.70 5.23 1.17; N 4.71 3.63 -0.30; O 4.30 3.06 1.04; N 1.48 0.39 -0.08; O 2.60 0.99 0.71; N 6.84 9.90 0.00; O 6.13 9.79 1.29; N 7.55 7.20 -0.11; O 8.56 7.56 0.81; N 7.78 2.87 0.12; O 8.52 3.16 1.30; N 12.31 1.78 1.08; O 11.03 2.03 1.77; N 4.27 6.36 0.02; O 3.27 6.31 1.15; N 0.65 7.87 1.26; O 0.88 7.88 2.42"}}, {"copies": 13, "per_nm²": 8.5, "mean_of_all_copies_eV": {"rev-vdW-DF2": -1.97, "r²SCAN+rVV10": -1.93, "optB88-vdW": -1.99, "RPBE": -1.24}, "in_rev-vdW-DF2": {"copies_by_their_bonds": {"N to 1 Si": 3, "N to 1 Si and 1 Ta; O to 1 Si": 3, "N to 2 Si; O to 1 Si": 2, "N to 1 Ta": 2, "N to 1 Si and 2 Ta; O to 1 Ta": 1, "N to 1 Si and 1 Ta; O to 2 Ta": 1, "N to 2 Si": 1}, "bonds_to_the_slab_Å": {"N–Si": "1.75 to 1.98", "N–Ta": "1.89 to 2.28", "O–Si": "1.69 to 1.78", "O–Ta": "2.09 to 2.13"}, "to_the_nearest_other_copy_Å": "1.87 to 3.09", "mean_bader_charge_e": -1.31, "work_function_eV": 6.11, "largest_move_of_a_slab_atom_Å": 1.24, "the_last_copy_is_bonded": "N to 1 Si and 1 Ta; O to 1 Si", "the_last_copy's_wavenumbers_cm-1": "238 293 374 586 722 848", "structure_Å": "N 7.25 6.75 1.33; O 7.88 7.45 2.06; N -4.22 8.13 0.59; O -3.03 7.81 1.33; N 0.96 5.95 1.57; O 1.31 5.87 2.70; N 8.08 2.70 0.40; O 7.58 1.62 1.19; N 12.11 1.68 1.04; O 10.76 1.93 1.60; N 3.52 7.35 0.82; O 3.61 8.63 1.51; N 1.96 -0.18 0.46; O 1.68 1.22 0.03; N 0.44 8.97 1.01; O 0.80 10.03 1.75; N 10.44 5.06 1.07; O 10.01 5.30 2.14; N 5.82 4.14 0.80; O 5.54 4.38 1.92; N 0.34 3.43 0.82; O 0.88 2.98 1.84; N -0.89 6.26 1.68; O -1.09 6.34 2.85; N 6.92 9.74 0.02; O 6.10 9.71 1.22"}}, {"copies": 14, "per_nm²": 9.2, "mean_of_all_copies_eV": {"rev-vdW-DF2": -2.21, "r²SCAN+rVV10": -2.22, "optB88-vdW": -2.26, "RPBE": -1.4}, "in_rev-vdW-DF2": {"copies_by_their_bonds": {"N to 2 Si and 1 Ta; O to 1 Si": 3, "N to 2 Si; O to 1 Si": 3, "N to 1 Si and 2 Ta; O to 1 Ta": 2, "N to 1 Si and 2 Ta; O to 1 Si": 2, "N to 1 Si": 2, "N to 1 Ta": 1, "N to 1 Si and 2 Ta; O to 1 Si and 1 Ta": 1}, "bonds_to_the_slab_Å": {"N–Si": "1.74 to 2.34", "N–Ta": "1.96 to 2.27", "O–Si": "1.67 to 1.79", "O–Ta": "2.02 to 2.25"}, "to_the_nearest_other_copy_Å": "2.58 to 2.91", "mean_bader_charge_e": -1.66, "work_function_eV": 5.97, "moment_of_the_cell_μB": 2.17, "largest_move_of_a_slab_atom_Å": 1.43, "the_last_copy_is_bonded": "N to 1 Si", "the_last_copy's_wavenumbers_cm-1": "56 110 163 276 405 1540", "structure_Å": "N 7.58 7.21 -0.11; O 8.59 7.57 0.82; N 4.71 3.62 -0.30; O 4.29 3.04 1.05; N 7.76 2.84 0.15; O 8.51 3.14 1.33; N 4.28 6.36 0.01; O 3.28 6.30 1.14; N 11.09 6.46 0.38; O 10.57 5.34 1.11; N 6.84 9.89 0.00; O 6.13 9.79 1.29; N 4.52 -0.37 2.27; O 4.15 0.57 2.85; N -2.13 8.94 1.38; O -3.53 9.19 2.05; N 2.36 10.62 0.73; O 3.16 9.84 1.64; N 12.30 1.78 1.07; O 11.02 2.03 1.76; N 1.00 4.47 0.85; O -0.31 4.19 1.36; N 0.82 7.88 1.21; O 1.18 7.83 2.35; N 1.46 0.38 -0.12; O 2.52 1.03 0.70; N -1.61 6.37 2.59; O -0.87 6.36 3.53"}}, {"copies": 15, "per_nm²": 9.8, "mean_of_all_copies_eV": {"rev-vdW-DF2": -2.09, "r²SCAN+rVV10": -2.12, "optB88-vdW": -2.14, "RPBE": -1.3}, "in_rev-vdW-DF2": {"copies_by_their_bonds": {"N to 2 Si and 1 Ta; O to 1 Si": 3, "N to 2 Si; O to 1 Si": 2, "N to 1 Si and 2 Ta; O to 1 Ta": 2, "N to 1 Si": 2, "N to 1 Si and 1 Ta; O to 1 Si": 1, "N to 1 Si and 2 Ta; O to 1 Si and 1 Ta": 1, "N to 1 Si and 2 Ta; O to 1 Si": 1, "N to 1 Ta": 1, "N to 2 Si": 1, "N to 2 Si and 1 Ta; O to 1 Si and 1 Ta": 1}, "bonds_to_the_slab_Å": {"N–Si": "1.75 to 2.21", "N–Ta": "1.96 to 2.38", "O–Si": "1.67 to 1.80", "O–Ta": "1.99 to 2.26"}, "to_the_nearest_other_copy_Å": "2.58 to 2.96", "mean_bader_charge_e": -1.66, "work_function_eV": 6.15, "moment_of_the_cell_μB": 0.03, "largest_move_of_a_slab_atom_Å": 1.26, "the_last_copy_is_bonded": "N to 2 Si and 1 Ta; O to 1 Si and 1 Ta", "the_last_copy's_wavenumbers_cm-1": "278 352 401 490 648 862", "structure_Å": "N 1.11 4.54 0.89; O -0.20 4.29 1.44; N 11.09 6.39 0.37; O 10.53 5.32 1.13; N 2.49 10.48 0.55; O 3.37 9.91 1.50; N 1.46 0.38 -0.10; O 2.55 1.02 0.71; N -1.65 6.37 2.59; O -0.97 6.49 3.58; N 7.55 7.14 -0.18; O 8.56 7.55 0.76; N -2.15 8.90 1.37; O -3.60 9.14 2.04; N 7.33 4.08 0.63; O 6.79 5.11 1.51; N 4.74 3.66 -0.31; O 4.34 3.02 0.99; N 5.06 0.06 2.24; O 4.15 0.23 3.00; N 4.41 6.40 0.07; O 3.37 6.35 1.18; N 0.83 7.88 1.23; O 1.18 7.84 2.37; N 6.90 9.83 0.05; O 6.40 9.50 1.44; N 12.80 1.68 0.97; O 13.10 1.20 2.07; N 9.76 1.00 0.38; O 8.82 1.90 1.01"}}, {"copies": 16, "per_nm²": 10.5, "mean_of_all_copies_eV": {"rev-vdW-DF2": -1.88, "r²SCAN+rVV10": -1.87, "optB88-vdW": -1.89, "RPBE": -1.1}, "in_rev-vdW-DF2": {"copies_by_their_bonds": {"N to 2 Si and 1 Ta; O to 1 Si": 4, "N to 1 Si and 1 Ta; O to 1 Si": 2, "N to 1 Si and 1 Ta": 2, "N to 1 Si": 2, "N to 3 Si and 1 Ta; O to 1 Si": 2, "N to 1 Ta": 2, "N to 2 Si; O to 1 Si": 1, "N to 2 Si": 1}, "bonds_to_the_slab_Å": {"N–Si": "1.72 to 2.38", "N–Ta": "1.90 to 2.28", "O–Si": "1.67 to 1.79"}, "to_the_nearest_other_copy_Å": "2.17 to 2.89", "mean_bader_charge_e": -1.43, "work_function_eV": 5.92, "moment_of_the_cell_μB": 0.63, "largest_move_of_a_slab_atom_Å": 0.99, "the_last_copy_is_bonded": "N to 1 Si and 1 Ta; O to 1 Si", "the_last_copy's_wavenumbers_cm-1": "179 354 375 497 551 1084", "structure_Å": "N 3.82 1.38 0.35; O 4.85 0.83 1.23; N 8.01 4.74 -0.32; O 8.61 4.18 0.90; N 7.89 1.56 1.13; O 7.68 1.84 2.27; N 6.49 5.93 1.69; O 5.62 6.53 2.22; N 3.70 6.38 0.05; O 2.87 6.31 1.38; N 0.46 2.84 0.07; O 0.09 3.10 1.55; N 3.30 9.50 0.05; O 2.36 9.69 1.15; N 9.10 7.48 0.68; O 8.83 7.63 1.84; N 11.03 5.00 1.11; O 10.89 5.23 2.26; N 12.00 1.78 1.09; O 10.66 2.17 1.60; N 10.37 10.48 1.99; O 9.36 10.69 2.49; N 0.05 6.04 0.10; O -0.91 6.20 1.17; N -0.05 8.67 1.11; O -0.18 8.90 2.26; N 7.02 9.84 0.03; O 6.20 9.67 1.40; N -2.83 8.42 1.01; O -3.13 8.47 2.22; N 5.70 3.59 0.80; O 4.72 3.60 1.75"}}], "denser_layers": "The search stopped once further copies bound over 3.5 eV more weakly than a lone one on PET-MAD. Beyond 15 in the cell further copies are unbound against NO(g) in every method, so those rows are forced packings. A real layer may saturate well before that, or take up more by rebuilding the face further.", "unevenness": "In rev-vdW-DF2 these counts lie above patches of a thinner and a denser layer: 13 (4.33 eV a cell). Either the copies gather into islands, or the denser layer rebuilds the face, or the cell or the search missed a lower arrangement.", "lower_structures": ["In rev-vdW-DF2, with 8 in the cell, a start in which a copy broke up ended 2.38 eV a cell lower, so that layer is at best metastable.", "In rev-vdW-DF2, with 10 in the cell, a start in which a copy broke up ended 6.48 eV a cell lower, so that layer is at best metastable.", "In rev-vdW-DF2, with 13 in the cell, a start in which a copy broke up ended 12.59 eV a cell lower, so that layer is at best metastable.", "In rev-vdW-DF2, with 14 in the cell, a start in which a copy broke up ended 3.31 eV a cell lower, so that layer is at best metastable.", "In rev-vdW-DF2, with 15 in the cell, a start in which a copy broke up ended 4.16 eV a cell lower, so that layer is at best metastable.", "In rev-vdW-DF2, with 16 in the cell, a start in which a copy broke up ended 15.61 eV a cell lower, so that layer is at best metastable."], "doubts": ["Some of these results are doubtful; see the notes after them."], "notes_on_the_results": {"doubts": ["The layer of 15 had the program's warning on its electronic state: changed order.", "With 1, 4, 6, 8, 10, 12, 13, 14, 15, 16 in the cell, atoms of the slab move by up to 1.6 Å, which the listed structures don't show. So those energies include a lifting of atoms or a rebuilding of the face, which wasn't searched for itself. They can lie several eV a cell above the lowest, so no further copy's energy is listed between such a row and the next."]}, "run_times": ["a search for a fragment's layers with the learned potential PET-MAD (119 atoms): 7,257 s on 16 vCPUs (AMD EPYC).", "anneals by molecular dynamics, and relaxations with a learned potential, and not DFT, 10 runs (89 to 119 atoms): 100 to 142 s each on one shared H100.", "relaxations with a learned potential, and not DFT, 10 runs (89 to 119 atoms): 1 to 4 s each on one shared H100.", "rev-vdW-DF2 relaxation of a slab in our DFT code, 46 runs (87 to 119 atoms): 36 to 1,091 s each on 16 vCPUs (AMD EPYC, Intel Xeon).", "rev-vdW-DF2 single point on a slab in our DFT code, with a search for lower electronic states, 12 runs (87 to 119 atoms): 24 to 1,519 s each on 16 vCPUs (AMD EPYC).", "r²SCAN+rVV10 single point on a slab in our DFT code, with a search for lower electronic states, 8 runs (87 to 113 atoms): 135 to 368 s each on 16 vCPUs (AMD EPYC).", "optB88-vdW single point on a slab in our DFT code, with a search for lower electronic states, 8 runs (87 to 113 atoms): 43 to 151 s each on 16 vCPUs (AMD EPYC).", "RPBE single point on a slab in our DFT code, with a search for lower electronic states, 8 runs (87 to 113 atoms): 48 to 87 s each on 16 vCPUs (AMD EPYC).", "rev-vdW-DF2 force constants of an adsorbate by finite differences in our DFT code, 10 runs (89 to 119 atoms): 336 to 714 s each on 16 vCPUs (AMD EPYC).", "rev-vdW-DF2 single point on a slab in our DFT code, with a search for lower electronic states, 2 runs (115 to 117 atoms): 358 to 425 s each on 32 vCPUs (AMD EPYC).", "r²SCAN+rVV10 single point on a slab in our DFT code, with a search for lower electronic states, 3 runs (115 to 119 atoms): 334 to 731 s each on 32 vCPUs (AMD EPYC, Intel Xeon).", "optB88-vdW single point on a slab in our DFT code, with a search for lower electronic states, 3 runs (115 to 119 atoms): 243 to 358 s each on 32 vCPUs (AMD EPYC).", "RPBE single point on a slab in our DFT code, with a search for lower electronic states, 3 runs (115 to 119 atoms): 234 to 317 s each on 32 vCPUs (AMD EPYC, Intel Xeon)."]}